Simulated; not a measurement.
{"fragment": "AlCl", "formula": "AlCl", "covered_by": "AlCl*, 5 in the cell, or 4.9 a nm²", "face": "RhAl(110)", "about": "Part of a network of reactions for the thermal atomic layer deposition of RhAl on itself. The slab was cut from the crystal at rev-vdW-DF2's lattice (a = 2.990 Å), and is 6.4 Å thick, with its lowest 50% of atoms held and Al and Rh outermost. In rev-vdW-DF2 it had the lowest surface energy of 8 endings of 5 low-index faces that aren't polar, each in its smallest cell, at chemical potentials midway between those of the film's equilibria with its two neighbouring solids. In rev-vdW-DF2's tests of this slab with Cl, CO and an adatom, a finer k-mesh than the energies' moved an energy of adsorption by up to 0.04 eV (2.3%), a wider cell (where the site was the same) by 0.009 eV (0.5%), and more held layers by 0.06 eV (3.7%), where the percentages are of those energies' mean size.", "method": "Plane-wave PAW DFT in our DFT code. rev-vdW-DF2 made the structures and vibrations, from starts that learned potentials proposed, and r²SCAN+rVV10, optB88-vdW and RPBE are single points on those structures. optB88-vdW is close kin to rev-vdW-DF2, so their agreement shows little. RPBE has no dispersion, so it binds large fragments too weakly, to the slab and to each other. A star marks what is adsorbed. Energies are electronic, with no zero-point energy unless they say so. PET-MAD ran with D3 dispersion. The slab is Al32Rh32, with its lowest 32 atoms held, in a cell of 1.01 nm² by 22.5 Å, with a dipole correction. Its k-mesh is 2×2 shifted for structures and 3×3 for energies, which are extrapolated from a Gaussian smearing of 0.2 eV. Each energy had a search for lower electronic states. rev-vdW-DF2's also tested for a magnet, and the other methods have spin only where it found one. In a bond or a structure the slab's atoms are marked (s) and the layer's (l), and z is from the slab's highest atom under the layer alone. Atoms count as bonded within 1.22 times the sum of their covalent radii plus 0.1 Å, and hollows of different stacking aren't told apart. Wavenumbers are with the slab held still, so by the reduced mass the stretch of a bond to one of its atoms is too low, by up to about half where that atom is much the lighter. The layer is held still too, so the stretch of a heavy atom's bond to one of its light atoms can be several times too low. The layer's copies are spectators, and whatever the equation names is added to them. Every structure has that same count, which stay whole on the slab but are arranged anew, and its energy is taken against the layer alone, as its own search arranged it, which needn't be the lowest way. What is added can squeeze the spectators into the rest of a small cell, which can cost more than on a wide face at this coverage. Only a metal atom that is added, bare or in a complex, may bond to spectators, and not if one of its ligands is their like. Any other bond to one counts as another species, and so as another step. Whether such a layer would form, or last at a process's temperature, isn't tested here.", "the_layer_alone_in_rev-vdW-DF2": {"copies_by_their_bonds": {"Al to 2 Al and 2 Rh": 5}, "contacts_of_bonding_length_between_copies": {"Al–Cl": 1, "Al–Al": 1}}, "known_errors": ["Against 9 binding energies of H, O and small molecules on Ru, Rh and Ir, derived from measurements, the mean absolute error was 0.33 eV (29% of the mean size) in rev-vdW-DF2, 0.49 (43%) in r²SCAN+rVV10, 0.33 (29%) in optB88-vdW and 0.29 (25%) in RPBE. In rev-vdW-DF2, all of them were too strong. RPBE's error is mostly that of NH₃ and two alkanes, which it binds too weakly or not at all. In rev-vdW-DF2, 7 differences between them of over 0.2 eV (0.61 on average) were 25% off, and 100% had the right sign. So rev-vdW-DF2 missed our pass mark (0.2 eV and 25%, with differences under 50% off and 85% right in sign). Trends between faces are barely tested. No measured case had a halogen, a precursor or a large ligand, or was on Mo or a compound.", "In all 26 whole reactions that were checked against tabulated enthalpies (of metal halides, carbonyls and RuO₄), all four methods put the way from the gaseous precursor to the film too far uphill, by a mean 1.6 to 1.9 eV a molecule (47% to 57% of the mean size). Their spread doesn't show this error, and how it's shared among the steps is unknown.", "That check is of clean faces. Among spectators only two values were checked, water's binding among O on Ru and CO's barrier to burning among O on Rh (with 0.44 of a layer, against the measured 0.5), and the mean absolute error was 0.18 eV (20% of the mean size) in rev-vdW-DF2, 0.33 (37%) in r²SCAN+rVV10, 0.18 (21%) in optB88-vdW and 0.27 (30%) in RPBE. These are too few for a pass.", "A lower arrangement may exist. A fragment that is no step's reactant has seldom had such a start.", "Of 161 random states and tops on covered faces, a search twice as long from another seed found one lower by over 0.1 eV for 29 (18%), by 1.12 eV at most, and only a higher one for 25. It found one for 1 of the 2 that had none.", "In 14 random cases with no spin in the narrower cells, VASP's r²SCAN+rVV10 gave the saddles' heights over their two ends within 0.008 eV of this program's on average (1.0% of their mean size), and 0.04 eV at worst."], "search": "The learned potential PET-MAD relaxed 64 starts, and then 32 changes to the lowest. Some were set aside, as it bonded to a spectator (16 starts); a spectator broke up (1 start). Another learned potential relaxed the lowest again. DFT relaxed 6 of the proposed structures.", "reaction": "AlCl(g) → AlCl*", "its_energy_eV": {"covered": {"rev-vdW-DF2": -2.9, "r²SCAN+rVV10": -3.48, "optB88-vdW": -2.77, "RPBE": -2.18, "range": "1.30 eV, 46% of their mean size (0.71 eV without RPBE)", "signs": "agree"}, "clean": {"rev-vdW-DF2": -3.03, "r²SCAN+rVV10": -3.56, "optB88-vdW": -2.96, "RPBE": -2.67}}, "rise_from_the_clean_face_eV": {"rev-vdW-DF2": 0.13, "r²SCAN+rVV10": 0.09, "optB88-vdW": 0.19, "RPBE": 0.49, "range": "0.40 eV, 178% of their mean size (0.10 eV without RPBE)", "signs": "agree"}, "in_rev-vdW-DF2": {"bonded": "Al to 2 Al and 2 Rh; Al to a spectator's Al", "bonded_on_the_clean_face": "Al to 2 Al and 2 Rh", "bonds_to_the_slab_Å": {"Al1–Rh(s)": [2.36, 2.49], "Al1–Al(s)": [2.89, 2.91]}, "own_bonds_Å": {"Al1–Cl2": 2.12}, "bader_charge_e": 0.95, "bader_charges_e": {"Al1": 1.75, "Cl2": -0.81}, "work_function_eV": {"the_layer_alone": 5.34, "with_it": 4.82}, "wavenumbers_cm-1": "49 70 164 180 223 546", "to_the_nearest_spectators_Å": ["Al1–Al(l) 3.17", "Al1–Cl(l) 3.93", "Al1–Al(l) 4.27"], "structure_Å": "Al1 0.00 0.00 1.76; Cl2 0.09 0.07 3.87; Al(s) 1.69 -1.39 -0.13; Al(s) -1.83 1.11 -0.21; Rh(s) 0.72 1.07 -0.22; Rh(s) -0.98 -1.35 -0.09; Al(l) -1.86 -2.56 1.86; Cl(l) -0.34 -3.62 3.25; Al(l) -3.58 2.32 1.84"}, "run_times": ["a search for a fragment's layers with the learned potential PET-MAD (86 atoms): 1,918 s on 16 vCPUs (AMD EPYC).", "anneals by molecular dynamics, and relaxations with a learned potential, and not DFT, 2 runs (74 to 76 atoms): 115 to 117 s each on one shared H100.", "relaxations with a learned potential, and not DFT, 3 runs (74 to 76 atoms): 1 to 2 s each on one shared H100.", "rev-vdW-DF2 relaxation of a slab in our DFT code, 15 runs (74 to 76 atoms): 30 to 147 s each on 16 vCPUs (AMD EPYC, Intel Xeon).", "rev-vdW-DF2 single point on a slab in our DFT code, with a search for lower electronic states, 5 runs (74 to 76 atoms): 18 to 468 s each on 16 vCPUs (AMD EPYC, Intel Xeon).", "a search for a fragment's poses with the learned potential PET-MAD (66 atoms): 91 s on 16 vCPUs (AMD EPYC).", "a search for a fragment's poses among spectators with the learned potential PET-MAD (76 atoms): 179 s on 16 vCPUs (Intel Xeon).", "r²SCAN+rVV10 single point on a slab in our DFT code, with a search for lower electronic states, 2 runs (74 to 76 atoms): 87 to 96 s each on 16 vCPUs (AMD EPYC).", "optB88-vdW single point on a slab in our DFT code, with a search for lower electronic states, 2 runs (74 to 76 atoms): 31 to 42 s each on 16 vCPUs (AMD EPYC).", "RPBE single point on a slab in our DFT code, with a search for lower electronic states, 2 runs (74 to 76 atoms): 25 to 54 s each on 16 vCPUs (Intel Xeon).", "rev-vdW-DF2 force constants of an adsorbate by finite differences in our DFT code (76 atoms): 104 s on 16 vCPUs (AMD EPYC)."]}